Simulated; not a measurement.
{"formula": "C9H20N2O4", "space_group": "P2_1", "property": "orbital make-up of the electronic states", "method": {"name": "r²SCAN+rVV10, with Löwdin's projections of the states", "program": "our DFT code", "known_error": "In our tests on 61 crystals, our DFT code and VASP agreed within 0.05 eV on a centre and 1 point on a share nine times in ten, but another choice of orbitals often changes a share by 10 to 60% of itself, and typically moves a centre by 0.1 eV, or by 0.3 for an early metal's d and 0.7 for a metal's p."}, "notes": ["Our DFT code projects the states on free atoms' orbitals, made orthogonal by Löwdin's method, and our own script averages over energy, so counts and shares are approximate.", "A shell's centre is the mean energy of the middle 80% of its filled states, over all its element's atoms, and its marks are the means around their 10% and 90% points. Its count includes its share of the bonds, so a formally empty shell has one too.", "What a shell has below the lowest energy that is counted, as in the 2s bands of N, O and F, is left out, so its count can be short.", "Energies are from the valence-band top, and states are counted down to −12 eV. A shell may have gaps between its marks, so its centre is a mean and needn't be a level. Weight in a distant band can pull a mark far out, and the centre too.", "The shares of the highest filled and the lowest empty state are means over any states that are degenerate with them. Those within 0.3 eV can differ, since a flatter band nearby can outweigh that state.", "The rest of the states lies in shells that aren't named, such as most elements' outer s, or in no orbital, as between the atoms.", "The remaining notes are on the crystal's structure and ground state.", "In a crystal of molecules, the gap in r²SCAN+rVV10 was typically 35 to 45% narrower than by G₀W₀ in our tests."], "structure": {"cell": {"a": 9.842, "b": 4.68, "c": 12.6, "beta": 108.83}, "sites": [["C", "2a", 0.0096, 0.0232, 0.1281], ["C", "2a", 0.0487, 0.5699, 0.6897], ["C", "2a", 0.0699, 0.6898, 0.8066], ["C", "2a", 0.1343, 0.7514, 0.6332], ["C", "2a", 0.3108, 0.5662, 0.102], ["C", "2a", 0.3621, 0.5, 0.3527], ["C", "2a", 0.428, 0.1808, 0.8522], ["C", "2a", 0.457, 0.6772, 0.3021], ["C", "2a", 0.4586, 0.5448, 0.1907], ["H", "2a", 0.0066, 0.6204, 0.9538], ["H", "2a", 0.0285, 0.3027, 0.8855], ["H", "2a", 0.0338, 0.9123, 0.7971], ["H", "2a", 0.0834, 0.3481, 0.6928], ["H", "2a", 0.1111, 0.0485, 0.4633], ["H", "2a", 0.1249, 1.0159, 0.1725], ["H", "2a", 0.1512, 0.2747, 0.3708], ["H", "2a", 0.1622, 0.9144, 0.3578], ["H", "2a", 0.1853, 0.6911, 0.8519], ["H", "2a", 0.2263, 0.48, 0.1314], ["H", "2a", 0.284, 0.7895, 0.0783], ["H", "2a", 0.3097, 0.4499, 0.0265], ["H", "2a", 0.3191, 0.1499, 0.7948], ["H", "2a", 0.3354, 0.3456, 0.6328], ["H", "2a", 0.3456, -0.0158, 0.6174], ["H", "2a", 0.4001, 0.2144, 0.5348], ["H", "2a", 0.4186, 0.8974, 0.2905], ["H", "2a", 0.4332, 0.0848, 0.9326], ["H", "2a", 0.446, 0.4108, 0.865], ["H", "2a", 0.4865, 0.3189, 0.208], ["O", "2a", 0.0742, 0.9708, 0.5824], ["O", "2a", 0.2337, 0.5783, 0.3335], ["O", "2a", 0.2622, 0.6775, 0.647], ["O", "2a", 0.4189, 0.282, 0.4068], ["N", "2a", 0.1055, 0.0784, 0.3796], ["N", "2a", 0.3956, 0.1804, 0.6155]], "relaxed_in": "r²SCAN+rVV10", "starting_structure": "a measured one from the Crystallography Open Database"}, "values": {"filled_shells": {"C 2p": {"electrons_per_atom": 2.7, "centre_eV": -4.43, "lower_mark_eV": -8.0, "upper_mark_eV": -2.2}, "H 1s": {"electrons_per_atom": 0.6, "centre_eV": -5.1, "lower_mark_eV": -9.5, "upper_mark_eV": -2.4}, "O 2p": {"electrons_per_atom": 4.7, "centre_eV": -2.35, "lower_mark_eV": -6.4, "upper_mark_eV": -0.2}, "N 2p": {"electrons_per_atom": 3.9, "centre_eV": -6.53, "lower_mark_eV": -8.5, "upper_mark_eV": -3.0}}, "shares_within_0.3_eV_of_the_valence_band_top_percent": {"O 2p": 80, "C 2p": 11, "N 2p": 4, "H 1s": 2, "the rest": 3}, "shares_within_0.3_eV_of_the_conduction_band_bottom_percent": {"C 2p": 45, "O 2p": 26, "H 1s": 11, "N 2p": 1, "the rest": 17}, "shares_of_the_highest_filled_state_percent": {"O 2p": 80, "C 2p": 10, "N 2p": 6, "H 1s": 2, "the rest": 2}, "shares_of_the_lowest_empty_state_percent": {"C 2p": 41, "O 2p": 24, "H 1s": 12, "N 2p": 2, "the rest": 22}}, "ground_state": {"method": "r²SCAN+rVV10", "program": "our DFT code", "energy_above_hull_meV_per_atom": 71, "magnetic_order": "none"}, "run_times": {"this_property": ["Our DFT code, r²SCAN+rVV10 single point with density of states (70 atoms, 54 k-points, 360-point k-mesh for the density of states): 1.7 min on 16 vCPUs (AMD EPYC)."]}}